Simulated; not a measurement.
{"formula": "PdGeF6", "space_group": "R-3", "property": "relaxed structure and formation energy", "method": {"name": "r²SCAN", "program": "dft", "known_error": "On oxides and halides in our tests, it missed measured formation enthalpies by 0.07 eV per atom and volumes by 1% on average. Its competing phases and elements may have used any of our builds. Put on one zero, their energies agreed within 0.13 meV per atom in nine of ten, but about one magnetic run in fifty ended in another state."}, "notes": ["A learned potential took the relaxation's first steps, and DFT finished it. No distortion of lower symmetry was looked for, except any that an order of spins or orbitals brings, so the crystal may be unstable against one.", "The hull is built from a list of measured and predicted phases of these elements, in the same method. Most of those were relaxed by a learned potential and then loosely by DFT, which in a few left the potential's cell as it was.", "In our tests the cohesive energies of 22 transition metals missed by 0.4 eV per atom on average, and a compound carries its elements' errors in proportion.", "The formation energy is relative to fcc Pd (ferromagnetic in r²SCAN, unlike the real metal; the moments lower that metal by about 10 meV per Pd atom), diamond Ge and F₂ molecules.", "Our list of phases has no other structure of this formula, so none was compared.", "Its gap is called direct or indirect in the zone of the magnetic cell, which is twice as large as the crystal's primitive cell and folds its bands.", "r²SCAN can choose the wrong magnetic order, or give one to a crystal that really has none."], "caution": "Some of these results are doubtful; see the notes after them.", "structure": {"cell": {"a": 5.009, "c": 13.786}, "sites": [["Pd", "3a", 0, 0, 0], ["Ge", "3b", 0, 0, 0.5], ["F", "18f", -0.0012, 0.2935, 0.5754]], "relaxed_in": "r²SCAN", "before_relaxation": {"source": "a calculated one, made by putting other elements into a structure from the Materials Project or the Crystallography Open Database and relaxing it with the learned potential PET-OMat", "space_group": "R-3", "cell": {"a": 5.174, "c": 13.894}, "sites": [["Pd", "3a", 0, 0, 0], ["Ge", "3b", 0, 0, 0.5], ["F", "18f", 0.0097, 0.2953, 0.576]]}}, "values": {"formation_energy_eV_per_atom": -2.198, "energy_above_hull_meV_per_atom": 0, "cohesive_energy_eV_per_atom": 3.85, "band_gap_eV": 2.52, "gap_is_direct": false, "least_direct_gap_eV": 2.55, "density_g_per_cm3": 4.87, "volume_Å3_per_atom": 12.48, "magnetic_order": "antiferromagnetic", "kind_of_order_is_decided_in_this_method": true, "net_moment_μB_per_formula_unit": 0.0, "dimensions_of_bonding": 3, "is_polar": false, "nearest_neighbours_Å": {"Ge–F": 1.8, "Pd–F": 2.18}, "neighbours": {"Pd": "6 F at 2.18 Å [PdF₆ octahedron]", "Ge": "6 F at 1.80 Å [GeF₆ octahedron]", "F": "1 Ge at 1.80 Å and 1 Pd at 2.18 Å (Ge–F–Pd 136°)"}, "shortest_distances_of_other_pairs_Å": {"Pd–Ge": 3.69}, "lowest_mixture_of_other_formulas": [{"formula": "GeF4", "space_group": "Cmce", "share_of_atoms": 0.625, "formation_energy_eV_per_atom": -2.532, "structure_is_from": "our own calculations"}, {"formula": "PdF2", "space_group": "Pa-3", "share_of_atoms": 0.375, "formation_energy_eV_per_atom": -1.412, "structure_is_from": "the Materials Project"}], "energy_above_that_mixture_meV_per_atom": -86}, "notes_on_the_results": {"notes": ["Through its 6 F, Pd shares corners with 6 Ge. Through its 6 F, Ge shares corners with 6 Pd.", "The GeF₄ in the mixture lies 4 meV per atom below a measured form, which is in space group I-43m (COD 1530188).", "The PdF₂ in the mixture lies 2 meV per atom below its usual form, which is in space group P4_2/mnm (COD 2310524).", "The relaxed crystal is itself among the listed phases, one from Alexandria.", "Without a U, the gap in r²SCAN of a compound with moments on an open d shell can be several times too narrow."]}, "run_times": {"relaxation_and_ground_state": ["The learned potential PET-MAD, first guess at the structure, which DFT may not use (8 atoms): 11 s on 4 vCPUs (AMD EPYC).", "r²SCAN single point, 8 runs: from 4 s (8 atoms, 98 k-points, spin-polarised) to 14 s (8 atoms, 8×8×8 k-mesh, spin-polarised) on 4 vCPUs (AMD EPYC), summing to 60 s.", "r²SCAN single point, 3 runs (16 atoms, spin-polarised): from 6 s (64 k-points, light settings) to 9 s (256 k-points) on 16 vCPUs (AMD EPYC), summing to 22 s.", "r²SCAN relaxation (8 atoms, 98 k-points, spin-polarised, 6 steps): 9 s on 4 vCPUs (AMD EPYC).", "r²SCAN single point with band energies, 2 runs (16 atoms, 256 k-points, spin-polarised): 7 s (bands at 17 k-points) and 10 s (bands at 46 k-points) on 16 vCPUs (AMD EPYC).", "Together these used 16 vCPU-minutes."]}}